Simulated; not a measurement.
{"formula": "SrCaCoN2", "space_group": "C2/m", "property": "magnetic ground state among collinear orders", "method": {"name": "r²SCAN", "program": "dft", "known_error": "On insulators without a U in our tests, it told rightly whether a magnet has a net moment or is an antiferromagnet in 124 of 135, missed measured ordered moments by 0.4 μB on average, and gave an order to 9 of 22 that really have none. Its competing phases and elements may have used one too. Put on one zero, their energies agreed within 0.13 meV per atom in nine of ten, but about one magnetic run in fifty ended in another state."}, "notes": ["The moments are spins alone, and a site's is that within a sphere whose radius is about 0.4 of its atom's shortest bond.", "A label such as N1 counts that element's sites, in the structure's order."], "caution": "Some of these results are doubtful; see the notes after them.", "values": {"magnetic_order": "antiferromagnetic", "kind_of_order_is_decided_in_this_method": true, "net_moment_μB_per_formula_unit": 0.0, "site_moments_μB": {"Co": [1.63, -1.63], "N1": [0.14, -0.14], "N2": [0.13, -0.13]}, "list_of_orders": [{"order": "spins opposed in all of the Co–Co pairs at 2.36 Å, all at 4.91 Å, half at 5.02 Å, half at 5.15 Å and all at 6.88 Å", "energy_meV_per_magnetic_atom": -143}, {"order": "the ground state's order (spins opposed in all of the Co–Co pairs at 2.36 Å, none at 4.91 Å, none at 5.02 Å, none at 5.15 Å and all at 6.88 Å)", "energy_meV_per_magnetic_atom": -142}, {"order": "spins opposed in all of the Co–Co pairs at 2.36 Å, all at 4.91 Å, half at 5.02 Å, half at 5.15 Å and none at 6.88 Å", "energy_meV_per_magnetic_atom": -141}, {"order": "spins opposed in all of the Co–Co pairs at 2.36 Å, none at 4.91 Å, all at 5.02 Å, all at 5.15 Å and all at 6.88 Å", "energy_meV_per_magnetic_atom": -140}, {"order": "parallel spins", "energy_meV_per_magnetic_atom": 0}]}, "structure": {"cell": {"a": 11.539, "b": 4.99, "c": 7.439, "beta": 127}, "sites": [["Sr", "4i", 0.0669, 0, 0.2934], ["Ca", "4i", 0.3186, 0, 0.9399], ["Co", "4i", 0.3713, 0, 0.3739], ["N", "4i", 0.1915, 0, 0.1033], ["N", "4i", 0.4777, 0, 0.6769]], "relaxed_in": "r²SCAN", "starting_structure": "a calculated one, made by putting other elements into a structure from the Materials Project or the Crystallography Open Database and relaxing it with the learned potential PET-OMat"}, "ground_state": {"method": "r²SCAN", "program": "dft", "energy_above_hull_meV_per_atom": 42}, "notes_on_the_results": {"notes": ["By their coarse meshes of k-points, the list's energies can be several meV off.", "Spins are opposed in all of the Co–Co pairs at 2.37 Å. The spins form alternating (101) layers, 2.0 Å apart.", "This is the lowest state found from 18 collinear starts. The list's distances and energies, per Co, are from rougher runs with fewer k-points, on the structure relaxed from parallel spins. With the two compared states relaxed and with the full k-points, this state lies 177 meV per Co below parallel spins. The order that is lowest in the list has no final run to set against this one, so the pattern of the opposed spins is in doubt. The list leaves out further states, from −138 up. In the list, the state at 0 is a metal.", "Without a U, the gap in r²SCAN of a compound with moments on an open d shell can be several times too narrow."]}}